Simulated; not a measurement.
{"formula": "In9Ga2Sn", "space_group": "P4/mmm", "property": "plasma frequency and Fermi velocity", "method": {"name": "r²SCAN", "program": "The DFT code and BoltzTraP2 26.3.1", "known_error": "In our tests on 28 metals, its plasma frequencies missed the measured ones by 13% in the median and were mostly too high, most of all in the magnets Fe and FeSn, at 1.7 and 2.6 times the measured."}, "notes": ["The sums over the Fermi surface are at 300 K, without spin–orbit coupling. The plasma frequency is Drude's, unscreened. All electrons are taken to have one mean free path λ, which isn't calculated. Correlations that make electrons heavier are left out.", "The remaining notes are on the crystal's structure and ground state.", "r²SCAN puts grey tin, the reference for Sn, about 0.1 eV per atom too far below white tin, the metal (against the real difference in Mehl et al., arXiv:2010.07168). So a metal's formation energy can be about 0.1 eV too high for each Sn atom, as our fit to measured intermetallics also finds, with a wide scatter. That changes its energy above the hull only where elemental Sn is a competing phase."], "caution": "Some of these results are doubtful; see the notes after them.", "structure": {"cell": {"a": 4.519, "c": 14.726}, "sites": [["In", "1a", 0, 0, 0], ["In", "2e", 0, 0.5, 0.5], ["In", "2g", 0, 0, 0.3381], ["In", "4i", 0, 0.5, 0.176], ["Ga", "2h", 0.5, 0.5, 0.3406], ["Sn", "1c", 0.5, 0.5, 0]], "relaxed_in": "r²SCAN", "starting_structure": "a calculated one from the Alexandria database"}, "values": {"plasma_frequency_eV": 8.75, "rms_fermi_velocity_1e5_m_per_s": 13.0, "resistivity_times_mean_free_path_1e-16_ohm_m2": 8.88, "lowest_plasma_frequency_eV": 8.38, "highest_plasma_frequency_eV": 8.93, "resistivity_times_mean_free_path_along_best_axis_1e-16_ohm_m2": 8.52, "resistivity_times_mean_free_path_along_worst_axis_1e-16_ohm_m2": 9.69}, "ground_state": {"method": "r²SCAN", "program": "dft", "energy_above_hull_meV_per_atom": 75, "magnetic_order": "none"}, "notes_on_the_results": {"notes": ["The plasma frequency is 8.93 eV in the ab plane and 8.38 along c, with a root mean square of 8.75. On their own k-mesh, these sums have 0.44 states per eV and atom at the Fermi level.", "The resistivity times λ is 8.52 × 10⁻¹⁶ Ω m² in the ab plane and 9.69 along c, with a harmonic mean of 8.88.", "A check of the slopes at some points suggests that the interpolation makes the plasma frequency about 4% too low.", "The remaining notes are on the crystal's structure and ground state.", "The crystal's relaxation began in space group P2/m with 12 atoms in the primitive cell, and ended within 0.03 Å of the higher symmetry of space group P4/mmm."]}, "run_times": {"this_property": ["r²SCAN single point with band energies, 19 runs (12 atoms, 140 k-points): from 18 s (bands at 77 k-points) to 3.7 min (bands at 1,534 k-points) on 16 vCPUs (Intel Xeon), summing to 29 min.", "BoltzTraP2, band interpolation and Boltzmann transport, 4 runs (12 atoms): from 22 s (11 bands, 204 irreducible k-points) to 27 s (12 bands, 1,397 irreducible k-points) on 4 vCPUs (Intel Xeon), summing to 97 s.", "BoltzTraP2, band interpolation and Boltzmann transport, 2 runs (12 atoms, 12 bands): 55 s (3,922 irreducible k-points) and 5.6 min (10,742 irreducible k-points) on 32 vCPUs (AMD EPYC).", "Together these used 11 vCPU-hours."]}}